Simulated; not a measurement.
{"fragment": "cyclo[CH2CH2CH2CHCH]", "formula": "C5H8", "face": "Mo(111)", "about": "Part of a network of reactions for the thermal atomic layer deposition of Mo on itself. The slab was cut from the crystal at rev-vdW-DF2's lattice (a = 3.149 Å), and is 9.7 Å thick, with its lowest 50% of atoms held. In rev-vdW-DF2 its surface energy is 8% above that of the lowest face that was tried, (110). In rev-vdW-DF2's tests of this slab with Cl, CO and an adatom, a finer k-mesh than the energies' moved an energy of adsorption by up to 0.03 eV (1.5%), a wider cell (where the site was the same) by 0.010 eV (0.6%), and more held layers by 0.06 eV (3.7%), where the percentages are of those energies' mean size.", "method": "Plane-wave PAW DFT. rev-vdW-DF2 made the structures and vibrations, from starts that learned potentials proposed, and r²SCAN+rVV10, optB88-vdW and RPBE are single points on those structures. optB88-vdW is close kin to rev-vdW-DF2, so their agreement shows little, and RPBE has no dispersion, so it binds large fragments too weakly. A star marks what is adsorbed. Each fragment is alone in its cell on a clean face, where a film that grows is crowded and rough. Energies are electronic, with no zero-point energy unless they say so. The slab is Mo84, with its lowest 42 atoms held, in a cell of 1.20 nm² by 27.5 Å, with a dipole correction. Its k-mesh is 2×2 shifted for structures and 3×3 shifted for energies, which are extrapolated from a Gaussian smearing of 0.2 eV. Each energy had a search for lower electronic states. rev-vdW-DF2's also tested for a magnet, and the other methods have spin only where it found one. Free molecules and solids were relaxed in rev-vdW-DF2 too, in cells and meshes of their own, and each method has one cutoff for them and the slab. Atoms count as bonded within 1.22 times the sum of their covalent radii plus 0.1 Å, and hollows of different stacking aren't told apart. Wavenumbers are with the slab held still, so by the reduced mass the stretch of a bond to one of its atoms is too low, by up to about half where that atom is much the lighter.", "search": "The learned potential PET-MAD relaxed 112 starts, which were made by docking it at random sites. It then tried 96 changes to the lowest. Another learned potential relaxed 144 more starts. DFT relaxed 4 of the proposed structures.", "known_errors": ["Against 9 binding energies of H, O and small molecules on Ru, Rh and Ir, derived from measurements, the mean absolute error was 0.33 eV (29% of the mean size) in rev-vdW-DF2, 0.49 (43%) in r²SCAN+rVV10, 0.33 (29%) in optB88-vdW and 0.29 (25%) in RPBE. In rev-vdW-DF2, all of them were too strong. RPBE's error is mostly that of NH₃ and two alkanes, which it binds too weakly or not at all. In rev-vdW-DF2, 7 differences between them of over 0.2 eV (0.61 on average) were 25% off, and 100% had the right sign. So rev-vdW-DF2 missed our pass mark (0.2 eV and 25%, with differences under 50% off and 85% right in sign). Trends between faces are barely tested. No measured case had a halogen, a precursor or a large ligand, or was on Mo or a compound.", "A random 75 early fragments were searched again, about three times as hard and from another seed. In rev-vdW-DF2 that found a state over 0.1 eV lower (3% of a mean formation energy) in 6 of them, by at most 0.8 eV. The larger ones among them had had about 50 to 65 starts on PET-MAD, where later ones have 112."], "adsorption_energy_eV": {"reaction": "cyclo[CH2CH2CH2CHCH](g) → cyclo[CH2CH2CH2CHCH]*", "rev-vdW-DF2": -1.7, "r²SCAN+rVV10": -1.97, "optB88-vdW": -1.64, "RPBE": -0.47, "range": "1.50 eV, 104% of their mean size (0.33 eV without RPBE)", "signs": "agree"}, "formation_energy_eV": {"reaction": "5 CH4(g) → cyclo[CH2CH2CH2CHCH]* + 6 H2(g)", "rev-vdW-DF2": 3.11, "r²SCAN+rVV10": 3.46, "optB88-vdW": 3.16, "RPBE": 4.9, "range": "1.79 eV, 49% of their mean size (0.35 eV without RPBE)", "signs": "agree"}, "desorption": {"about": "Whole, by detailed balance with an ideal gas, assuming that every collision sticks with no barrier, on 15 sites a nm². It may react sooner. The adsorbate's atoms vibrate harmonically on a rigid slab, with imaginary modes and those under 50 cm⁻¹ raised to that, which understates the entropy of what is loosely bound.", "°C": [200, 300, 400], "rev-vdW-DF2_zero_point_change_on_adsorbing_eV": -0.05, "free_energy_of_adsorption_at_10_Pa_eV": {"rev-vdW-DF2": [-0.39, -0.11, 0.17], "r²SCAN+rVV10": [-0.66, -0.38, -0.1], "optB88-vdW": [-0.33, -0.05, 0.23]}, "log10_rate_constant_per_s": {"rev-vdW-DF2": [-0.2, 3.0, 5.2], "r²SCAN+rVV10": [-3.1, 0.6, 3.1], "optB88-vdW": [0.4, 3.5, 5.6], "range": [3.5, 2.9, 2.5]}, "unbound_at_this_structure_or_too_weakly_bound_for_a_rate_in": ["RPBE"]}, "in_rev-vdW-DF2": {"bonded": "C to 2 Mo (×2); H to 1 Mo (×2)", "bonds_to_the_slab_Å": {"C1–Mo(s)": [2.28, 2.34], "H2–Mo(s)": [2.1], "C3–Mo(s)": [2.3, 2.33], "H4–Mo(s)": [2.09]}, "own_bonds_Å": {"C1–H2": 1.14, "C1–C3": 1.49, "C3–H4": 1.14, "C3–C5": 1.54, "C5–C8": 1.53, "C1–C11": 1.54, "C8–C11": 1.53}, "bader_charge_e": -0.74, "bader_charges_e": {"C1": -0.35, "C3": -0.35, "C5": 0.04, "C8": 0.04, "C11": 0.04}, "work_function_eV": {"clean": 4.27, "with_it": 3.79}, "d_band_centre_of_the_bonded_atoms_when_clean_eV": -0.13, "largest_move_of_a_slab_atom_Å": 0.19, "wavenumbers_cm-1": "65 87 143 201 244 274 344 427 569 674 813 833 839 885 888 960 1007 1025 1028 1070 1110 1153 1166 1182 1198 1238 1269 1280 1409 1419 1432 2500 2511 2711 2910 2911 2965 2966 2991", "poses_and_their_eV_above_it_on_the_structures_mesh": [["C to 2 Mo (×2); H to 1 Mo (×2)", 0.0], ["C to 2 Mo (×2); H to 1 Mo (×2)", 0.02], ["C to 2 Mo (×2); C to 1 Mo (×2); H to 1 Mo (×2)", 0.04]], "structure_Å": "C1 0.00 0.00 1.60; H2 -0.69 0.89 1.76; C3 1.42 0.46 1.60; H4 1.46 1.58 1.78; C5 2.18 -0.35 2.67; H6 3.20 -0.61 2.38; H7 2.24 0.25 3.60; C8 1.29 -1.58 2.91; H9 1.54 -2.39 2.19; H10 1.44 -2.04 3.90; C11 -0.15 -1.08 2.68; H12 -0.53 -0.62 3.60; H13 -0.84 -1.90 2.40; Mo(s) 0.90 -0.30 -0.54; Mo(s) -1.68 0.14 0.07; Mo(s) 2.65 1.64 0.07"}, "run_times": ["a search for a fragment's poses with the learned potential PET-MAD (97 atoms): 738 s on 16 vCPUs (AMD EPYC).", "relaxations with a learned potential, and not DFT (97 atoms): 31 s on one shared H100.", "rev-vdW-DF2 relaxation of a slab, 5 runs (84 to 97 atoms): 71 to 575 s each on 16 vCPUs (AMD EPYC, Intel Xeon).", "rev-vdW-DF2 single point on a slab, with a search for lower electronic states, 3 runs (84 to 97 atoms): 73 to 595 s each on 16 vCPUs (AMD EPYC, Intel Xeon).", "r²SCAN+rVV10 single point on a slab, with a search for lower electronic states, 2 runs (84 to 97 atoms): 220 to 299 s each on 16 vCPUs (AMD EPYC).", "optB88-vdW single point on a slab, with a search for lower electronic states, 2 runs (84 to 97 atoms): 70 to 104 s each on 16 vCPUs (AMD EPYC).", "RPBE single point on a slab, with a search for lower electronic states, 2 runs (84 to 97 atoms): 80 to 220 s each on 16 vCPUs (AMD EPYC, Intel Xeon).", "rev-vdW-DF2 force constants of an adsorbate by finite differences in the DFT code, 3 runs (97 atoms): 547 to 2,286 s each on 16 vCPUs (AMD EPYC, Intel Xeon)."]}